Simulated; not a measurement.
{"formula": "Zn3Te2Se", "space_group": "Cc", "property": "band gap under pressure", "method": {"name": "r²SCAN+rVV10, from cells of slightly less and more volume with the shape and atoms relaxed, at 0 K", "program": "dft", "known_error": "In our tests of r²SCAN on nine mostly stiff crystals without moments, the gap's dE/d ln V was on average 1.0 eV from the measured one and its dE/dP 7 meV per GPa, though a soft crystal's error per GPa can be many times that."}, "notes": ["The slopes leave out spin–orbit coupling, which can change them.", "The remaining notes are on the crystal's structure and ground state.", "The gap in r²SCAN+rVV10 is typically 20 to 30% too narrow, by our tests.", "With spin–orbit coupling a gap in r²SCAN+rVV10 is usually too narrow, so it needn't be nearer the real one than the gap without."], "values": {"gap_slope_with_pressure_meV_per_GPa": 81.4, "gap_slope_with_log_volume_eV": -4.61, "least_direct_gap_slope_with_log_volume_eV": -4.61, "hydrostatic_bulk_modulus_GPa": 56.7}, "structure": {"cell": {"a": 7.269, "b": 12.589, "c": 7.265, "beta": 109.43}, "sites": [["Zn", "4a", 0, 0.0751, 0], ["Zn", "4a", 0.0044, 0.2396, 0.5187], ["Zn", "4a", 0.0268, 0.4165, 0.0199], ["Te", "4a", 0.3847, 0.0846, 0.1374], ["Te", "4a", 0.3854, 0.253, 0.6371], ["Se", "4a", 0.3853, 0.42, 0.1382]], "relaxed_in": "r²SCAN+rVV10", "starting_structure": "a calculated one from the Alexandria database"}, "ground_state": {"method": "r²SCAN+rVV10", "program": "dft", "energy_above_hull_meV_per_atom": 13, "band_gap_eV": 1.72, "band_gap_with_spin_orbit_eV": 1.51, "magnetic_order": "none"}, "notes_on_the_results": {"notes": ["With 2% less and more volume (steps of 0.02 in ln V), and the shape and atoms relaxed, the pressure changes by +1.18 and −1.08 GPa, which is a bulk modulus of 56.7 GPa. Each 1% of volume changes a by 0.33%, b by 0.34% and c by 0.33%, and the angles too.", "The r²SCAN+rVV10 gap changes by +92 meV when squeezed and by −92 meV when stretched, so dE/d ln V is −4.61 eV and dE/dP is 81.4 meV per GPa.", "The gap stays direct, so the least direct gap has nearly the same slope."]}, "run_times": {"this_property": ["r²SCAN+rVV10 relaxation in a fixed cell, 7 runs (12 atoms, 5×5×5 k-mesh): from 14 s (1 step) to 36 s (4 steps) on 16 vCPUs, summing to 2.8 min.", "r²SCAN+rVV10 single point with band energies, 3 runs (12 atoms, 36 k-points, bands at 24 k-points): 15 to 23 s each on 4 vCPUs (AMD EPYC), summing to 58 s.", "Together these used 48 vCPU-minutes."]}}